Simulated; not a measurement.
{"step": "CH3* → CH2* + H*", "covered_by": "CH3*, 10 in the cell, or 8.6 a nm²", "face": "Al₃Sc(111)", "about": "Part of a network of reactions for the thermal atomic layer deposition of Al3Sc on itself. The slab was cut from the crystal at rev-vdW-DF2's lattice (a = 4.094 Å), and is 7.3 Å thick, with its lowest 50% of atoms held and Al and Sc outermost. In rev-vdW-DF2 it had the lowest surface energy of 9 endings of 5 low-index faces that aren't polar, each in its smallest cell, at chemical potentials midway between those of the film's equilibria with its two neighbouring solids. In rev-vdW-DF2's tests of this slab with Cl, CO and an adatom, a finer k-mesh than the energies' moved an energy of adsorption by up to 0.03 eV (2.3%), a wider cell (where the site was the same) by 0.04 eV (2.8%), and more held layers by 0.11 eV (7.6%), where the percentages are of those energies' mean size.", "method": "Plane-wave PAW DFT in our DFT code. rev-vdW-DF2 made the structures and vibrations, from starts that learned potentials proposed, and r²SCAN+rVV10, optB88-vdW and RPBE are single points on those structures. optB88-vdW is close kin to rev-vdW-DF2, so their agreement shows little. RPBE has no dispersion, so it binds large fragments too weakly, to the slab and to each other. A star marks what is adsorbed. Energies are electronic, with no zero-point energy unless they say so. PET-MAD ran with D3 dispersion. The slab is Al48Sc16, with its lowest 32 atoms held, in a cell of 1.16 nm² by 22.5 Å, with a dipole correction. Its k-mesh is 2×2 shifted for structures and 3×3 shifted for energies, which are extrapolated from a Gaussian smearing of 0.2 eV. Each energy had a search for lower electronic states. rev-vdW-DF2's also tested for a magnet, and the other methods have spin only where it found one. In a bond or a structure the slab's atoms are marked (s) and the layer's (l), and z is from the slab's highest atom under the layer alone. Atoms count as bonded within 1.22 times the sum of their covalent radii plus 0.1 Å, and hollows of different stacking aren't told apart. Wavenumbers are with the slab held still, so by the reduced mass the stretch of a bond to one of its atoms is too low, by up to about half where that atom is much the lighter. The layer is held still too, so the stretch of a heavy atom's bond to one of its light atoms can be several times too low. The layer's copies are spectators, and whatever the equation names is added to them. Every structure has that same count, which stay whole on the slab but are arranged anew, and its energy is taken against the layer alone, as its own search arranged it, which needn't be the lowest way. What is added can squeeze the spectators into the rest of a small cell, which can cost more than on a wide face at this coverage. Only a metal atom that is added, bare or in a complex, may bond to spectators, and not if one of its ligands is their like. Any other bond to one counts as another species, and so as another step. Whether such a layer would form, or last at a process's temperature, isn't tested here. Each reactant and product is at its lowest found, in a cell of its own with the whole layer.", "the_layer_alone_in_rev-vdW-DF2": {"copies_by_their_bonds": {"C to 1 Al and 1 Sc": 10}}, "search": "The learned potential PET-MAD began 18 scans and 40 guesses with the bonds half made, tried tops in 112 further arrangements of the spectators, and refined the lowest. DFT tried 3 of its lowest paths, and a lower one may exist. Moves between sites, of the spectators too, are taken to be faster than the step.", "known_errors": ["Against 15 barriers of small molecules on Ru, Rh, Ir and NiAl, derived from measurements (three are those of functionals that match molecular beams, one of them RPBE), the mean absolute error was 0.41 eV (46% of the mean size) in rev-vdW-DF2, 0.50 (55%) in r²SCAN+rVV10, 0.35 (39%) in optB88-vdW and 0.16 (18%) in RPBE. On average rev-vdW-DF2 put the 7 from the gas 0.56 eV (77%) too low, the 5 splittings on the surface 0.29 eV (31%) too low and the 3 recombinations 0.28 eV (22%) too high. In rev-vdW-DF2, 29 differences between them of over 0.2 eV (0.87 on average) were 58% off, and 86% had the right sign. So rev-vdW-DF2 missed our pass mark (0.2 eV and 25%, with differences under 50% off and 85% right in sign). RPBE met it. Trends between faces are barely tested. No measured case had a halogen, a precursor or a large ligand, or was on Mo or a silicide.", "That check is of clean faces. Among spectators only two values were checked, water's binding among O on Ru and CO's barrier to burning among O on Rh (with 0.44 of a layer, against the measured 0.5), and the mean absolute error was 0.18 eV (20% of the mean size) in rev-vdW-DF2, 0.33 (37%) in r²SCAN+rVV10, 0.18 (21%) in optB88-vdW and 0.27 (30%) in RPBE. These are too few for a pass.", "A lower arrangement may exist. A fragment that is no step's reactant has seldom had such a start.", "Of 161 random states and tops on covered faces, a search twice as long from another seed found one lower by over 0.1 eV for 29 (18%), by 1.12 eV at most, and only a higher one for 25. It found one for 1 of the 2 that had none.", "In 14 random cases with no spin in the narrower cells, VASP's r²SCAN+rVV10 gave the saddles' heights over their two ends within 0.008 eV of this program's on average (1.0% of their mean size), and 0.04 eV at worst."], "outcome": "The top is a saddle that was converged on DFT's forces, with a negative curvature along its mode. DFT relaxations from its two sides gave the structures before and after it. Those could stop at 0.05 eV/Å, so either may be a shelf and no true minimum.", "top_above_the_reactants_eV": {"covered": {"rev-vdW-DF2": 1.14, "r²SCAN+rVV10": 1.24, "optB88-vdW": 1.15, "RPBE": 1.17, "range": "0.10 eV, 9% of their mean size (0.10 eV without RPBE)"}, "clean": {"rev-vdW-DF2": 0.99, "r²SCAN+rVV10": 1.02, "optB88-vdW": 1.04, "RPBE": 1.11}}, "top_above_the_products_eV": {"covered": {"rev-vdW-DF2": 1.23, "r²SCAN+rVV10": 1.22, "optB88-vdW": 1.37, "RPBE": 1.4, "range": "0.18 eV, 14% of their mean size (0.15 eV without RPBE)"}, "clean": {"rev-vdW-DF2": 1.31, "r²SCAN+rVV10": 1.4, "optB88-vdW": 1.38, "RPBE": 1.27}}, "reaction_energy_eV": {"covered": {"rev-vdW-DF2": -0.09, "r²SCAN+rVV10": 0.02, "optB88-vdW": -0.21, "RPBE": -0.24, "range": "0.26 eV, 186% of their mean size (0.23 eV without RPBE)", "signs": "too near zero to tell"}, "clean": {"rev-vdW-DF2": -0.32, "r²SCAN+rVV10": -0.38, "optB88-vdW": -0.34, "RPBE": -0.17}}, "rise_of_the_top_from_the_clean_face_eV": {"rev-vdW-DF2": 0.88, "r²SCAN+rVV10": 0.9, "optB88-vdW": 0.83, "RPBE": 1.12, "range": "0.29 eV, 31% of their mean size (0.07 eV without RPBE)", "signs": "agree"}, "rates": {"about": "By transition-state theory, at kT/h over the highest in free energy of the top and the two sides, with no tunnelling, diffusion or count of equivalent paths. Where two fragments meet, a constant is per site, and is to be multiplied by both coverages. The adsorbate's atoms vibrate harmonically on a rigid slab, with imaginary modes and those under 50 cm⁻¹ raised to that, which understates the entropy of what is loosely bound. They leave out the layer's own vibrations and the entropy of its arrangements.", "°C": [200, 300, 400], "forward": {"rev-vdW-DF2_zero_point_change_to_the_top_eV": -0.18, "rev-vdW-DF2_prefactor_over_the_top_at_300_°C_per_s": "8.4e+12", "log10_rate_constant_per_s": {"rev-vdW-DF2": [2.7, 4.5, 5.8], "r²SCAN+rVV10": [1.6, 3.6, 5.1], "optB88-vdW": [2.6, 4.4, 5.7], "RPBE": [2.4, 4.3, 5.6], "range": [1.1, 0.9, 0.7], "range_without_RPBE": [1.1, 0.9, 0.7]}}, "backward": {"rev-vdW-DF2_zero_point_change_to_the_top_eV": -0.05, "rev-vdW-DF2_prefactor_over_the_top_at_300_°C_per_s": "1.4e+13", "log10_rate_constant_per_s": {"rev-vdW-DF2": [0.5, 2.7, 4.3], "r²SCAN+rVV10": [0.6, 2.8, 4.4], "optB88-vdW": [-0.9, 1.6, 3.4], "RPBE": [-1.3, 1.2, 3.1], "range": [1.9, 1.6, 1.3], "range_without_RPBE": [1.5, 1.2, 1.0]}}}, "in_rev-vdW-DF2": {"apart": {"CH3*": "C to 1 Al and 1 Sc", "CH2*": "C to 2 Al and 1 Sc; H to 1 Sc", "H*": "H to 1 Al and 1 Sc"}, "along_the_path": {"before": {"eV_against_the_top_on_the_structures_mesh": -1.09, "parting_C1–H2_Å": 1.11, "bonded": "C to 1 Al and 1 Sc; H to 1 Sc"}, "top": {"eV_against_the_top_on_the_structures_mesh": 0.0, "parting_C1–H2_Å": 1.74, "bonded": "C to 1 Al and 1 Sc; H to 1 Sc"}, "after": {"eV_against_the_top_on_the_structures_mesh": -1.03, "parting_C1–H2_Å": 2.84, "bonded": "C to 2 Al and 1 Sc; H to 1 Al and 1 Sc; H to 1 Sc"}}, "at_the_top": {"bonds_to_the_slab_Å": {"C1–Al(s)": [2.02], "C1–Sc(s)": [2.33], "H2–Sc(s)": [1.92]}, "own_bonds_Å": {"C1–H3": 1.1, "C1–H4": 1.09}, "bader_charge_e": -1.42, "bader_charges_e": {"C1": -1.02, "H2": -0.42, "H3": 0.0, "H4": 0.01}, "work_function_eV": {"the_layer_alone": 3.47, "with_it": 3.54}, "wavenumbers_cm-1": "1126i 253 324 449 499 589 722 841 1339 1453 2966 3076", "to_the_nearest_spectators_Å": ["H3–H(l) 1.87", "H4–H(l) 1.98", "H3–H(l) 2.07"], "structure_Å": "C1 0.00 0.00 1.42; H2 -1.37 -1.03 1.13; H3 -0.34 0.80 2.10; H4 0.42 -0.77 2.07; Sc(s) -1.65 0.32 -0.20; Al(s) 1.17 0.34 -0.20; H(l) 0.39 2.52 2.18; H(l) 2.40 -0.71 2.23; H(l) -1.67 2.37 2.21"}}, "run_times": ["a search for a fragment's layers with the learned potential PET-MAD (128 atoms): 4,426 s on 16 vCPUs (AMD EPYC).", "anneals by molecular dynamics, and relaxations with a learned potential, and not DFT (104 atoms): 67 s on one shared H100.", "relaxations with a learned potential, and not DFT (104 atoms): 1 s on one shared H100.", "rev-vdW-DF2 relaxation of a slab in our DFT code, 5 runs (104 atoms): 49 to 107 s each on 16 vCPUs (AMD EPYC).", "rev-vdW-DF2 single point on a slab in our DFT code, with a search for lower electronic states, 4 runs (104 to 108 atoms): 23 to 230 s each on 16 vCPUs (AMD EPYC, Intel Xeon).", "a search for a fragment's poses with the learned potential PET-MAD (68 atoms): 112 s on 16 vCPUs (AMD EPYC).", "a search for a step's saddles with the learned potential PET-MAD, 2 runs (68 to 108 atoms): 934 to 1,340 s each on 16 vCPUs (AMD EPYC, Intel Xeon).", "a search for a fragment's poses among spectators with the learned potential PET-MAD (108 atoms): 359 s on 16 vCPUs (AMD EPYC).", "rev-vdW-DF2 search for a saddle and its ends in our DFT code, with the learned potential PET-MAD choosing the steps (108 atoms): 396 s on 16 vCPUs (AMD EPYC).", "r²SCAN+rVV10 single point on a slab in our DFT code, with a search for lower electronic states, 2 runs (104 to 108 atoms): 129 to 186 s each on 16 vCPUs (Intel Xeon).", "optB88-vdW single point on a slab in our DFT code, with a search for lower electronic states, 2 runs (104 to 108 atoms): 23 to 64 s each on 16 vCPUs (AMD EPYC, Intel Xeon).", "RPBE single point on a slab in our DFT code, with a search for lower electronic states, 2 runs (104 to 108 atoms): 25 to 50 s each on 16 vCPUs (AMD EPYC, Intel Xeon).", "rev-vdW-DF2 force constants of an adsorbate by finite differences in our DFT code (108 atoms): 204 s on 16 vCPUs (AMD EPYC)."]}